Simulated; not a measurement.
{"formula": "La4Si2O7Se3", "space_group": "I4_1/amd", "property": "point defect", "of": {"defect": "N on O's site", "site": ["O", "8e", 0, 0.25, 0.1376]}, "method": {"name": "DD-RSH-CAM supercell at one k-point, with the atoms held where r²SCAN left them after a search in PBEsol, and corrected for its size", "program": "VASP 6.6.1, with our DFT code for the band gap and the permittivities, and pydefect 0.10.1 for the correction", "known_error": "Four deep acceptors' levels were 0.4 to 1.2 eV deeper than measured."}, "notes": ["Only the nearest neighbours are listed, so longer bonds may be left out.", "In our tests on nine oxides of Zn, Cd or main-group metals, DD-RSH-CAM's gap was always wider than the measured one, by 0.7 eV on average. So this gap may be too wide, and levels may lie nearer one edge or both than is given.", "The remaining notes are on the crystal's structure and ground state.", "The gap in r²SCAN is typically 20 to 30% too narrow, by our tests."], "caution": "Some of these results are doubtful; see the notes after them.", "structure": {"origin_choice": 2, "cell": {"a": 12.307, "c": 14.75}, "sites": [["La", "16g", 0.1719, 0.4219, 0.875], ["La", "16h", 0, 0.0094, 0.3343], ["Si", "16h", 0, 0.1266, 0.0944], ["O", "8e", 0, 0.25, 0.1376], ["O", "16h", 0, 0.0274, 0.1698], ["O", "32i", 0.1155, 0.1098, 0.0421], ["Se", "4a", 0, 0.75, 0.125], ["Se", "4b", 0, 0.25, 0.375], ["Se", "16f", 0.3529, 0, 0]], "relaxed_in": "r²SCAN", "starting_structure": "a calculated one from the Materials Project"}, "values": {"host_band_gap_eV": 3.89, "stable_charges": null, "transition_levels": [{"charges": "+1/-1", "above_valence_band_eV": null, "below_conduction_band_eV": null}]}, "ground_state": {"method": "r²SCAN", "program": "our DFT code", "energy_above_hull_meV_per_atom": 0, "magnetic_order": "none"}, "notes_on_the_results": {"notes": ["Charges from +1 to −1 were calculated, in a supercell of 64 atoms whose images lie 11.4 Å apart. There, at one mean-value k-point, away from Γ, VASP relaxed 13 defect structures with PBEsol, and then, with r²SCAN, the best at each charge that the defect held. A relaxation stops, often at its first step in the second functional, once it is predicted to gain under 4 meV more in the first or 8 meV in the second, and that gain is counted. One that runs out of steps may have up to 50 meV left. The size correction (after Kumagai and Oba) uses a static permittivity of 17.6 to 18.1 by axis. Of three sites it is on the one that is lowest at a charge of −1, by 0.22 and 0.34 eV in PBEsol. Its other charges were started only there, and on another site its levels may differ.", "VASP then ran DD-RSH-CAM on three of the defect's structures and on the perfect cell, with the atoms held. Those are the states that were stable in r²SCAN or might become so, and the hybrid hasn't tested any other charge. The valence-band top is the perfect cell's highest level, moved by r²SCAN's step from its k-point to the true top, and the gap of 3.9 eV is DD-RSH-CAM's by our DFT code. DD-RSH-CAM's share of exact exchange falls from 100% at short range to 19% at long range, which is the inverse of the crystal's electronic permittivity, and is half way between at 0.4 Å.", "The study in r²SCAN has these doubts. A hole traps itself beside it by 0.65 eV, and in the perfect crystal by 0.52 eV, so the defect hardly binds it, and the energy and levels at a charge of 0 aren't counted. The hybrid ran only on its structures, so a level beside a charge of 0 isn't settled here either.", "As the Fermi level rises through the gap, the defect's charge seems to go from +1 to −1. (+1/−1) isn't settled, and came out 0.94 eV above the valence-band top and 2.95 eV below the conduction-band bottom. It takes more than one electron at once (negative U), and there the charge 0 lies 0.46 eV higher.", "Counting from the valence-band top, the study from r²SCAN's energies, in HSE06's gap of 3.3 eV, has (+1/0) unsettled at 0.32 eV; (0/−1) at 0.65 eV. That puts (0/−1) 2.68 eV below HSE06's conduction-band bottom. That study's energy at a charge of 0 isn't plain r²SCAN's, whose self-interaction tends to spread a carrier. The trapped hole's energy is taken from its orbital, as calculated in the same structure without that carrier. Not all of that study's levels are settled.", "At a charge of −1, it has 2 Si at 1.66 Å, where O had 2 Si at 1.65 Å, and lies 0.3 Å off the site. At a charge of +1, it has 2 Si at 1.77 Å and 1 Se at 1.94 Å, where O had 2 Si at 1.65 Å, and lies 0.4 Å off the site, and one Se atom has moved 1.2 Å towards the defect's site.", "With self-interaction taken out, the study in r²SCAN traps a hole 0.65 eV from the valence-band top, at a charge of 0. Methods can differ by half an eV or more on such a carrier, even on one structure.", "Much of the conduction-band bottom lies on La, whose 4f levels r²SCAN misplaces, so the defect's levels are less sure than usual."]}, "run_times": {"this_property": ["Our DFT code, r²SCAN DFPT permittivity and Born charges with their ground state (64 atoms, 16 k-points, further k-points of its own for the field's response): 5 s on one H100 GPU.", "Our DFT code, RPA@r²SCAN dielectric matrix at one q-point with its ground state (64 atoms, 1 k-point, 4,660 empty bands, 100 eV screening cutoff): 18 min on 16 vCPUs (AMD EPYC).", "Our DFT code, DD-RSH-CAM single point (64 atoms, 2×2×2 k-mesh): 7.4 min on 32 vCPUs (AMD EPYC).", "Our DFT code, DD-RSH-CAM's screened stand-in single point with band energies (64 atoms, 2×2×2 k-mesh, bands at 1 k-point): 8.8 min on 32 vCPUs (AMD EPYC).", "Our DFT code, r²SCAN single point (64 atoms, 2×2×2 k-mesh): 23 s on 4 vCPUs (AMD EPYC).", "Our DFT code, HSE06 single point with band energies (64 atoms, 2×2×2 k-mesh, bands at 1 k-point): 14 min on 32 vCPUs (AMD EPYC).", "Our DFT code, r²SCAN single point with band energies (64 atoms, 16 k-points, bands at 4 k-points): 23 s on 16 vCPUs (AMD EPYC).", "Our DFT code, r²SCAN DFPT Γ-point phonons, permittivity and Born charges with their ground state (64 atoms, 16 k-points, further k-points of its own for the field's response): 5.2 min on 16 vCPUs (AMD EPYC).", "pydefect, finite-size charge corrections, 25 runs: 2 to 4 s each on 4 vCPUs (AMD EPYC), summing to 66 s.", "Its runs, timed or not, include those on the perfect crystal, and the semilocal search for the defect's structures."]}}